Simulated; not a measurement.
{"formula": "Pt6AuAl", "space_group": "P4/mmm", "property": "relaxed structure and formation energy", "method": {"name": "r²SCAN", "program": "our DFT code", "known_error": "On alloys and other crystals with few anions or none in our tests, it missed measured formation enthalpies by 0.05 eV per atom and volumes by 1.5% on average. Its competing phases and elements may have used any of our builds. Put on one zero, their energies agreed within 0.13 meV per atom in nine of ten, but about one magnetic run in fifty ended in another state."}, "notes": ["A learned potential took the relaxation's first steps, and DFT finished it. No distortion of lower symmetry was looked for, except any that an order of spins or orbitals brings, so the crystal may be unstable against one.", "The values with spin–orbit coupling rest on a further run, with no atom moved. All the others leave it out. In our tests on six compounds, our DFT code and VASP differed by 0.01 eV per atom on average in the coupling's effect on the formation energy.", "The hull is built from a list of measured and predicted phases of these elements, in the same method. Most of those were relaxed by a learned potential and then loosely by DFT, which in a few left the potential's cell as it was.", "In our tests the cohesive energies of 22 transition metals missed by 0.4 eV per atom on average, and a compound carries its elements' errors in proportion.", "The states at the Fermi level are averaged over about 0.1 eV.", "A label such as Pt1 counts that element's sites, in the structure's order.", "The formation energy is relative to fcc Pt, fcc Au and fcc Al.", "Our list of phases has no other structure of this formula, so none was compared."], "structure": {"cell": {"a": 3.925, "c": 7.93}, "sites": [["Pt", "1a", 0, 0, 0], ["Pt", "1b", 0, 0, 0.5], ["Pt", "4i", 0, 0.5, 0.262], ["Au", "1c", 0.5, 0.5, 0], ["Al", "1d", 0.5, 0.5, 0.5]], "relaxed_in": "r²SCAN", "before_relaxation": {"source": "a calculated one from the Alexandria database", "space_group": "P4/mmm", "cell": {"a": 3.968, "c": 7.949}, "sites": [["Pt", "1a", 0, 0, 0], ["Pt", "1b", 0, 0, 0.5], ["Pt", "4i", 0, 0.5, 0.2621], ["Au", "1c", 0.5, 0.5, 0], ["Al", "1d", 0.5, 0.5, 0.5]]}}, "values": {"formation_energy_eV_per_atom": -0.333, "energy_above_hull_meV_per_atom": 44, "cohesive_energy_eV_per_atom": 5.47, "band_gap_eV": 0.0, "states_at_fermi_level_per_eV_per_atom": 1.01, "unenhanced_sommerfeld_coefficient_mJ_per_K2_per_mol_of_atoms": 2.37, "density_g_per_cm3": 18.96, "volume_Å3_per_atom": 15.27, "magnetic_order": "none", "formation_energy_with_spin_orbit_eV_per_atom": -0.316, "band_gap_with_spin_orbit_eV": 0.0, "states_at_fermi_level_with_spin_orbit_per_eV_per_atom": 0.93, "dimensions_of_bonding": 3, "is_polar": false, "nearest_neighbours_Å": {"Pt–Al": 2.72, "Pt–Pt": 2.72, "Pt–Au": 2.78}, "neighbours": {"Pt1": "4 Au at 2.78 Å and 8 Pt at 2.86 Å [cuboctahedron]", "Pt2": "8 Pt at 2.72 Å and 4 Al at 2.78 Å [cuboctahedron]", "Pt3": "8 Pt (2 at 2.72, 4 at 2.78 and 2 at 2.86 Å), 2 Al at 2.72 Å and 2 Au at 2.86 Å [cuboctahedron]", "Au": "12 Pt (4 at 2.78 and 8 at 2.86 Å) [cuboctahedron]", "Al": "12 Pt (8 at 2.72 and 4 at 2.78 Å) [cuboctahedron]"}, "shortest_distances_of_other_pairs_Å": {"Au–Au": 3.92, "Al–Al": 3.92, "Au–Al": 3.97}, "lowest_mixture_of_other_formulas": [{"formula": "Pt8Al", "space_group": "I4/mmm", "share_of_atoms": 0.675, "formation_energy_eV_per_atom": -0.34, "structure_is_from": "OQMD"}, {"formula": "Pt3Al", "space_group": "P4/mbm", "share_of_atoms": 0.2, "formation_energy_eV_per_atom": -0.736, "structure_is_from": "the Materials Project"}, {"formula": "Au", "share_of_atoms": 0.125}], "energy_above_that_mixture_meV_per_atom": 44}, "notes_on_the_results": {"notes": ["No lower state came from starting with parallel or opposed spins."]}, "run_times": {"relaxation_and_ground_state": ["The learned potential PET-MAD, first guess at the structure, which DFT may not use (8 atoms): 18 s on 4 vCPUs (AMD EPYC).", "Our DFT code, r²SCAN single point, 11 runs (8 atoms): from 7 s (64 k-points, spin-polarised) to 16 s (294 k-points, spin-polarised, light settings) on 4 vCPUs (AMD EPYC), summing to 2.1 min.", "Our DFT code, r²SCAN relaxation (8 atoms, 294 k-points, 6 steps): 15 s on 4 vCPUs (AMD EPYC).", "Our DFT code, r²SCAN relaxation (8 atoms, 810 k-points, 5 steps): 9 s on 16 vCPUs (AMD EPYC).", "Our DFT code, r²SCAN single point with band energies (8 atoms, 384 k-points, bands at 186 k-points): 15 s on 4 vCPUs (AMD EPYC).", "Our DFT code, r²SCAN single point with density of states (8 atoms, 144 k-points, 1,152-point k-mesh for the density of states): 12 s on 4 vCPUs (AMD EPYC).", "Our DFT code, r²SCAN+SOC single point with density of states (8 atoms, 144 k-points, 1,152-point k-mesh for the density of states): 15 s on 16 vCPUs (AMD EPYC).", "Together these used 19 vCPU-minutes."]}}